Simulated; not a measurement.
{"formula": "Ca3Ga2P4", "space_group": "C2/c", "property": "point defect", "of": {"defect": "O on P's site", "site": ["P", "8f", 0.1539, 0.088, 0.9382]}, "method": {"name": "r²SCAN supercell at one k-point, searched from several starting structures in PBEsol, corrected for its size, and set against HSE06's band edges", "program": "VASP 6.6.1, with our DFT code for the band edges and the permittivity, and pydefect 0.10.1 for the correction", "known_error": "Twenty donors' levels were 0.15 eV from measured ones on average, but the seven deeper than 0.1 eV were 0.4 off and the worst 1.4; formation energies were 0.5 eV off for Schottky and Frenkel pairs, nearly all in halides, and a like calculation of neutral oxygen vacancies was 0.8 eV off."}, "notes": ["O₂ is taken as no richer than at 1000 K and 1 bar, and all else is at 0 K.", "Only the nearest neighbours are listed, so longer bonds may be left out.", "The remaining notes are on the crystal's structure and ground state.", "The gap in r²SCAN is typically 20 to 30% too narrow, by our tests."], "structure": {"cell": {"a": 12.619, "b": 9.851, "c": 6.454, "beta": 91.02}, "sites": [["Ca", "4e", 0, 0.1004, 0.25], ["Ca", "8f", 0.1215, 0.3728, 0.9759], ["Ga", "8f", 0.2026, 0.1213, 0.5918], ["P", "8f", 0.1141, 0.3279, 0.4785], ["P", "8f", 0.1539, 0.088, 0.9382]], "relaxed_in": "r²SCAN", "starting_structure": "a calculated one from the Materials Project"}, "values": {"host_band_gap_eV": 1.69, "stable_charges": [1, -1], "further_charges_may_be_stable": true, "transition_levels": [{"charges": "+1/-1", "above_valence_band_eV": 0.92, "below_conduction_band_eV": 0.77}], "formation_energy_with_fermi_level_at_valence_band_top_eV": {"+1": 1.21, "0": 2.14, "-1": 3.05}, "formation_energy_with_fermi_level_in_mid_gap_eV": 2.06, "growth_for_these_energies": {"favours_the_defect": "most", "chemical_potentials_from_elements_at_0_K_eV": {"O": -4.47, "P": -0.72}, "in_equilibrium_with": ["solid CaO from the Materials Project", "solid CaGa₂P₂ from the Materials Project"]}, "capture_of_a_carrier": {"charge_before": -1, "captures": "hole", "zero_phonon_line_eV": 0.91, "relaxation_energy_eV": 0.55, "mean_phonon_energy_meV": 28, "huang_rhys_factor": 19.7, "classical_barrier_to_nonradiative_capture_eV": 0.06, "emission_peak_if_radiative_eV": null, "emission_width_at_300_K_eV": null}}, "ground_state": {"method": "r²SCAN", "program": "our DFT code", "energy_above_hull_meV_per_atom": 0, "magnetic_order": "none"}, "notes_on_the_results": {"notes": ["Charges from +1 to −1 were calculated, in a supercell of 54 atoms whose images lie 9.9 Å apart. There, at one mean-value k-point, away from Γ, VASP relaxed ten defect structures with PBEsol, and then, with r²SCAN, the best at each charge that the defect held. A relaxation stops, often at its first step in the second functional, once it is predicted to gain under 4 meV more in the first or 8 meV in the second, and that gain is counted. One that runs out of steps may have up to 50 meV left. The size correction (after Kumagai and Oba) uses a static permittivity of 15 to 24 by axis. Of two sites it is on the one that is lowest at a charge of +1, by 0.51 eV in PBEsol. Its other charges were started only there, and on another site its levels may differ.", "Aligned by the mean electrostatic potential, HSE06's valence-band top lies 0.22 eV below r²SCAN's, and its conduction-band bottom 0.15 eV above r²SCAN's, whose gap is 1.31 eV with the supercell's settings. Unless it is said below, a deep level stays put while those edges move, so its depth changes by that edge's shift.", "The level (+1/−1) takes more than one electron at once, but there the charge 0 lies 0.01 eV higher, so near that a negative U isn't shown.", "At a charge of +1, it has 2 Ga at 2.00 to 2.04 Å and 2 Ca at 2.48 to 2.63 Å, where P had 2 Ga at 2.36 Å and 4 Ca at 2.82 to 2.93 Å (of which 2 Ca are now 3.34 Å away), and lies 0.5 Å off the site. At a charge of −1, it has 1 Ga at 1.88 Å and 2 Ca at 2.19 to 2.24 Å, where P had 2 Ga at 2.36 Å and 4 Ca at 2.82 to 2.93 Å (of which 2 Ca are now 3.32 to 3.81 Å away and 1 Ga is now 2.80 Å away), and lies 0.9 Å off the site.", "At a charge of −1 the defect can capture a hole from the valence-band top, which frees 0.91 eV. The atoms then move, by 3.4 amu^½ Å in mass-weighted distance, and give 0.55 eV to phonons, so the emission peaks at 0.35 eV. Of that relaxation, 0.09 eV is the correction for the cell's size, mostly for the ions' polarisation beyond it. The motion and its forces are only those within the cell. By the forces that set off that motion, the phonons' mean energy is 28 meV, and so the Huang–Rhys factor is 20. That makes the band 0.29 eV wide at half its height in the cold, and 0.42 eV at 300 K. The two states' parabolas cross 0.06 eV up, which is the classical barrier to capture without light. Any error in HSE06's gap passes into these energies. This capture is at the level (0/−1), 0.91 eV above the valence-band top and 0.78 eV below the conduction-band bottom. That isn't among the levels above, since the state at a charge of 0 misses being stable by 0.01 eV where it comes nearest. In that state, with one unpaired electron and 40% of the atoms' spin on one Ga, it has 1 Ga at 1.91 Å and 2 Ca at 2.27 Å, where P had 2 Ga at 2.36 Å and 4 Ca at 2.82 to 2.93 Å (of which 2 Ca are now 3.18 to 3.59 Å away and 1 Ga is now 2.85 Å away), and lies 0.7 Å off the site. Stiff modes rule the phonons' mean energy, so the Huang–Rhys factor is a lower bound. By these energies so much of what the capture frees goes to phonons that it would hardly give light, so its peak and width are only for information. In our tests in GaN, this method's emission peaks were 0.15 to 0.9 eV too low."]}, "run_times": {"this_property": ["Our DFT code, r²SCAN single point (18 atoms, 24 k-points): 9 s on 4 vCPUs (AMD EPYC).", "Our DFT code, HSE06 single point with band energies (18 atoms, 50 k-points, bands at 3 k-points): 3.1 min on 32 vCPUs (AMD EPYC).", "Our DFT code, r²SCAN single point with band energies (18 atoms, 50 k-points, bands at 4 k-points): 15 s on 4 vCPUs (AMD EPYC).", "Our DFT code, r²SCAN DFPT Γ-point phonons, permittivity and Born charges with their ground state (18 atoms, 72 k-points, further k-points of its own for the field's response): 3.2 min on 16 vCPUs (AMD EPYC).", "pydefect, finite-size charge corrections, 13 runs: 2 to 3 s each on 4 vCPUs (Intel Xeon), summing to 28 s.", "Its runs, timed or not, include those on the perfect crystal, and any on an element, but not those behind its hull of competing phases."]}}